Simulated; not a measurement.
{"formula": "CdGeP2", "space_group": "I-42d", "property": "point defect", "of": {"defect": "Ge on Cd's site"}, "method": {"name": "HSE06 supercell at one k-point, with the atoms held where r²SCAN left them after a search in PBEsol, and corrected for its size", "program": "VASP 6.6.1, with our DFT code for the band gap and the permittivities, and pydefect 0.10.1 for the correction", "known_error": "This sort of defect wasn't checked systematically, but donors' levels deeper than 0.1 eV were 0.3 eV from measured ones on average, and anion vacancies' 0.5 eV."}, "notes": ["Charges from +2 to −2 were calculated, in a supercell of 48 atoms whose images lie 10.6 Å apart. There, at one mean-value k-point, away from Γ, VASP relaxed 18 defect structures with PBEsol, and then, with r²SCAN, the best at each charge that the defect held. A relaxation stops, often at its first step in the second functional, once it is predicted to gain under 4 meV more in the first or 8 meV in the second, and that gain is counted. One that runs out of steps may have up to 50 meV left. The size correction (after Kumagai and Oba) uses a static permittivity of 13.2 to 13.3 by axis.", "The remaining notes are on the crystal's structure and ground state.", "The gap in r²SCAN is typically 20 to 30% too narrow, by our tests."], "caution": "Some of these results are doubtful; see the notes after them.", "values": {"host_band_gap_eV": 1.67, "stable_charges": [2, 1, 0], "transition_levels": [{"charges": "+2/+1", "above_valence_band_eV": 0.83, "below_conduction_band_eV": 0.84}, {"charges": "+1/0", "above_valence_band_eV": 1.03, "below_conduction_band_eV": 0.64}]}, "structure": {"cell": {"a": 5.76, "c": 10.828}, "sites": [["Cd", "4a", 0, 0, 0], ["Ge", "4b", 0, 0, 0.5], ["P", "8d", 0.2834, 0.25, 0.125]], "relaxed_in": "r²SCAN", "starting_structure": "a measured one from the Crystallography Open Database"}, "ground_state": {"method": "r²SCAN", "program": "our DFT code", "energy_above_hull_meV_per_atom": 0, "magnetic_order": "none"}, "notes_on_the_results": {"notes": ["VASP then ran HSE06 on five of the defect's structures and on the perfect cell, with the atoms held. Those are the states that were stable in r²SCAN or might become so, and the hybrid hasn't tested any other charge. The valence-band top is the perfect cell's highest level, moved by r²SCAN's step from its k-point to the true top, and the gap of 1.7 eV is HSE06's by our DFT code.", "As the Fermi level rises through the gap, the defect's charge goes from +2 to +1, then 0. (+2/+1) lies 0.83 eV above the valence-band top and 0.84 eV below the conduction-band bottom. (+1/0) lies 1.03 eV above the valence-band top and 0.64 eV below the conduction-band bottom. No negative state was found to be stable in the gap (though the crossing (0/−1) lies only 0.25 eV inside the conduction band).", "Counting from the valence-band top, the study from r²SCAN's energies, in the same gap, has (+2/+1) at 0.74 eV; (+1/0) at 1.00 eV.", "At a charge of +2, it has 4 P at 2.42 Å, where Cd had 4 P at 2.56 Å. At a charge of +1, with one unpaired electron and 59% of the atoms' spin on one Ge and two P, it has 4 P at 2.48 Å, where Cd had 4 P at 2.56 Å. At a charge of 0, it has 4 P at 2.48 to 2.53 Å, where Cd had 4 P at 2.56 Å, and lies 0.4 Å off the site.", "Places off the site weren't searched at a charge of +2, and so small an ion may lie lower at one. Only the nearest neighbours are listed, so longer bonds may be left out.", "The charge +1 is stable by only 0.10 eV, which is within this method's error, so it may not be stable at all."]}, "run_times": {"this_property": ["Our DFT code, r²SCAN single point (8 atoms, 75 k-points): 7 s on 4 vCPUs (Intel Xeon).", "Our DFT code, HSE06 single point with band energies (8 atoms, 75 k-points, bands at 3 k-points): 31 s on 16 vCPUs (AMD EPYC).", "Our DFT code, r²SCAN single point with band energies (8 atoms, 5×5×5 k-mesh, bands at 4 k-points): 11 s on 4 vCPUs (Intel Xeon).", "Our DFT code, r²SCAN DFPT Γ-point phonons, permittivity and Born charges with their ground state (8 atoms, 147 k-points, 256-point k-mesh for the field's response in a reduced basis): 2.2 min on 16 vCPUs (AMD EPYC).", "Our DFT code, r²SCAN DFPT permittivity and Born charges with their ground state (8 atoms, 600 k-points, 1,152-point non-uniform k-mesh for the field's response in a reduced basis): 15 min on 16 vCPUs (Intel Xeon).", "pydefect, finite-size charge corrections, 21 runs: 1 to 3 s each on 4 vCPUs, summing to 42 s.", "Its runs, timed or not, include those on the perfect crystal, and the semilocal search for the defect's structures."]}}